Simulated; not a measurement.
{"formula": "BaSn2GeBr8", "space_group": "P2/m", "property": "effective masses", "method": {"name": "r²SCAN+rVV10 without spin–orbit coupling or phonons, as the bare bands' conductivity masses, averaged over each edge's carriers at 300 K", "program": "Our DFT code and BoltzTraP2 26.3.1", "known_error": "In our tests against HSE06 with spin–orbit coupling, r²SCAN's mean masses were 8% off for the electrons of 12 semiconductors and 13% off for the holes of nine, which were mostly too light."}, "notes": ["A carrier's mass is the harmonic mean over directions.", "The distance to the next band is the least at one k-point, among the states within 0.1 eV of the edge.", "Spin–orbit coupling on its heavy atoms can change the masses markedly.", "Coordinates of k are in the reciprocal axes of the conventional cell.", "The remaining notes are on the crystal's structure and ground state.", "The gap of a halide in r²SCAN+rVV10 is typically 25 to 35% too narrow, by our tests."], "structure": {"cell": {"a": 6.759, "b": 8.882, "c": 6.979, "beta": 90.54}, "sites": [["Ba", "1a", 0, 0, 0], ["Sn", "2l", 0.5, 0.264, 0.5], ["Ge", "1b", 0, 0.5, 0], ["Br", "2m", 0.2588, 0, 0.6228], ["Br", "2n", 0.2356, 0.5, 0.6654], ["Br", "4o", 0.2525, 0.28, 0.1491]], "relaxed_in": "r²SCAN+rVV10", "starting_structure": "a calculated one from the Alexandria database"}, "values": {"electron_mass_mₑ": 0.7, "electron_masses_by_direction_mₑ": {"along b": 0.42, "at 9° from c": 0.71, "at 9° from the normal to the bc plane": 1.9}, "electron_density_of_states_mass_mₑ": 1.3, "effective_density_of_conduction_states_at_300_K_per_cm3": 3.7e+19, "conduction_bottom_at": "near k = (0.2, 0, −0.03)", "distance_to_the_next_conduction_band_eV": 0.08, "hole_mass_mₑ": 0.57, "hole_masses_by_direction_mₑ": {"at 15° from the normal to the ab plane": 0.51, "along b": 0.58, "at 15° from a": 0.65}, "hole_density_of_states_mass_mₑ": 0.56, "effective_density_of_valence_states_at_300_K_per_cm3": 1e+19, "valence_top_at": "zone-boundary point k = (0, 0.5, 0)", "distance_to_the_next_valence_band_eV": 0.79}, "ground_state": {"method": "r²SCAN+rVV10", "program": "our DFT code", "energy_above_hull_meV_per_atom": 81, "magnetic_order": "none"}, "repeats": [{"of": "a calculation of effective masses", "report": ["Carrier masses, on the structure that our DFT code relaxed, by BoltzTraP2 on VASP's bands in r²SCAN+rVV10 without spin–orbit coupling, whose gap is 1.96 eV. They are averaged over the carriers in all of a band edge's valleys at 300 K, with one relaxation time. Below, k is in the reciprocal axes of the conventional cell.", "Electrons, whose edge lies at a point near k = (0.17, 0, −0.05): 0.42 mₑ along b, 0.71 at 9° from c and 1.87 at 9° from the normal to the bc plane, with a harmonic mean of 0.70. Their density-of-states mass, with all bands and valleys, is 1.29 mₑ. At the edge's own wavevector, the next band lies 0.83 eV higher. Among the states within 0.1 eV of the edge, that vertical distance falls to about 0.08 eV.", "Holes, whose edge lies at the zone-boundary point k = (0, 0.5, 0): 0.51 mₑ at 16° from the normal to the ab plane, 0.58 along b and 0.65 at 16° from a, with a harmonic mean of 0.57. Their density-of-states mass, with all bands and valleys, is 0.56 mₑ. At the edge's own wavevector, the next band lies 0.95 eV lower. Among the states within 0.1 eV of the edge, that vertical distance falls to about 0.79 eV.", "Each run chooses its own uniform k-mesh, which here has 120 points, so part of any difference from another run may be the mesh's."], "run_times": {"this_calculation": ["BoltzTraP2, band interpolation and Boltzmann transport (12 atoms, 4 bands, 791 irreducible k-points): 27 s on 4 vCPUs (AMD EPYC)."]}}], "run_times": {"this_property": ["Our DFT code, r²SCAN+rVV10 single point with band energies, 6 runs (12 atoms, 24 k-points): from 4 s (bands at 40 k-points) to 39 s (bands at 320 k-points) on 16 vCPUs, summing to 2.0 min.", "Our DFT code, r²SCAN+rVV10 single point with band energies (12 atoms, 24 k-points, bands at 1 k-point): 14 s on 4 vCPUs (Intel Xeon).", "BoltzTraP2, band interpolation and Boltzmann transport (12 atoms, 4 bands, 790 irreducible k-points): 26 s on 4 vCPUs (AMD EPYC).", "Together these used 35 vCPU-minutes."]}}